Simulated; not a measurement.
{"formula": "MoO3", "space_group": "Pnma", "property": "point defect", "of": {"defect": "interstitial Mo"}, "method": {"name": "HSE06 supercell at one k-point, with the atoms relaxed from where r²SCAN+rVV10 left them after a search in PBEsol, and corrected for its size, with r²SCAN+rVV10's changes of energy in a larger supercell of 256 atoms", "program": "VASP 6.6.1, with our DFT code for the band gap and the permittivities, and pydefect 0.10.1 for the correction", "known_error": "This sort of defect wasn't checked systematically, but donors' levels deeper than 0.1 eV were 0.3 eV from measured ones on average, and anion vacancies' 0.5 eV; those tests had no larger supercell and no relaxation in the hybrid."}, "notes": ["Charges from +6 to 0 were calculated, in a supercell of 128 atoms whose images lie 10.7 Å apart. There, at one mean-value k-point, away from Γ, VASP relaxed 44 defect structures with PBEsol, and then, with r²SCAN+rVV10, the best at each charge that the defect held. A relaxation stops, often at its first step in the second functional, once it is predicted to gain under 4 meV more in the first or 8 meV in the second, and that gain is counted. One that runs out of steps may have up to 50 meV left. The size correction (after Kumagai and Oba) uses a static permittivity of 7 to 29 by axis.", "Each charge's spin was chosen in PBEsol, at a k-point that splits degenerate levels, so a higher one may be the true one. Only its likeliest places were calculated, so a lower one may have been missed. Only the nearest neighbours are listed, so longer bonds may be left out.", "In such a compound of Mo, HSE06's gap may be too wide as well as too narrow, and the levels' depths err with it.", "The remaining notes are on the crystal's structure and ground state.", "A real form can lie above another if it is made at high pressure or temperature. DFT can also misrank two forms, as r²SCAN puts rutile above anatase, and hcp Co above bcc.", "The gap in r²SCAN+rVV10 is typically 20 to 30% too narrow, by our tests."], "caution": "Some of these results are doubtful; see the notes after them.", "structure": {"cell": {"a": 13.767, "b": 3.677, "c": 3.906}, "sites": [["Mo", "4c", 0.105, 0.25, 0.0779], ["O", "4c", 0.0889, 0.25, 0.5206], ["O", "4c", 0.2256, 0.25, 0.0345], ["O", "4c", 0.4338, 0.25, 0.4999]], "relaxed_in": "r²SCAN+rVV10", "starting_structure": "a measured one from the Crystallography Open Database"}, "values": {"host_band_gap_eV": 3.54, "stable_charges": null, "transition_levels": [{"charges": "+6/+5", "above_valence_band_eV": 1.38, "below_conduction_band_eV": 2.17}, {"charges": "+5/+3", "above_valence_band_eV": null, "below_conduction_band_eV": null}, {"charges": "+3/+1", "above_valence_band_eV": null, "below_conduction_band_eV": null}, {"charges": "+1/0", "above_valence_band_eV": 2.9, "below_conduction_band_eV": 0.64}]}, "ground_state": {"method": "r²SCAN+rVV10", "program": "our DFT code", "energy_above_hull_meV_per_atom": 24, "magnetic_order": "none"}, "notes_on_the_results": {"notes": ["VASP then relaxed the perfect cell and seven of the defect's structures in HSE06, on the same lattice but without dispersion forces. The perfect cell's atoms moved by up to 0.06 Å, which gained 0.97 eV, and the defect's structures were given the same moves beforehand. The valence-band top is the perfect cell's highest level, moved by r²SCAN's step from its k-point to the true top. The gap of 3.54 eV is HSE06's by our DFT code on r²SCAN's structure, plus the 0.27 eV by which relaxing widened it at the cell's k-point.", "At a charge of +4 and +2 it was run only without spin, between two states that have spin. So a lower state there may have been missed, and the level that skips it isn't settled.", "With r²SCAN+rVV10, VASP also relaxed the states that are stable or nearly so in a larger supercell, of 256 atoms whose images lie 15.6 Å apart, and corrected them likewise. That changed their energies by +1.22 eV at +6, +1.15 eV at +5, +1.01 eV at +4, +0.65 eV at +3, +0.12 eV at +2, +0.03 eV at +1 and −0.08 eV at 0. HSE06 wasn't run in that cell, and its energies at those charges are given the same changes. A still larger cell might move a level by up to as much again, either way.", "As the Fermi level rises through the gap, the defect's charge seems to go from +6 to +5, then +3, then +1, then 0. (+6/+5) lies 1.38 eV above the valence-band top and 2.17 eV below the conduction-band bottom. (+5/+3) isn't settled, and came out 1.79 eV above the valence-band top and 1.76 eV below the conduction-band bottom. It takes more than one electron at once, but there the charge +4 lies 0.02 eV higher, so near that a negative U isn't shown. (+3/+1) isn't settled, and came out 2.20 eV above the valence-band top and 1.35 eV below the conduction-band bottom. It takes more than one electron at once (negative U), and there the charge +2 lies 0.15 eV higher. (+1/0) lies 2.90 eV above the valence-band top and 0.64 eV below the conduction-band bottom. No negative state was found to be stable in the gap.", "Counting from the valence-band top, the study from r²SCAN+rVV10's energies, in HSE06's gap of 3.27 eV on r²SCAN's structure, has (+6/+5) at 1.21 eV; (+5/+4) at 1.61 eV; (+4/+3) at 1.80 eV; (+3/+1) at 2.09 eV; (+1/0) at 3.18 eV.", "At a charge of +3, with one unpaired electron and 71% of the atoms' spin on one Mo, it has 4 O at 1.72 to 1.94 Å, and one Mo atom has moved 1.4 Å away from it. At a charge of +5, with one unpaired electron and 49% of the atoms' spin on two Mo, it has 4 O at 1.71 to 1.87 Å, and one Mo atom has moved 1.4 Å away from it. At a charge of +6, it has 5 O at 1.77 to 1.98 Å. At a charge of +1, with one unpaired electron and 69% of the atoms' spin on four Mo, it has 5 O at 1.83 to 2.08 Å. At a charge of 0, it has 5 O at 1.82 to 2.08 Å.", "The defect's own relaxation in HSE06 gained 0.26 eV at +6, 0.36 eV at +5, 0.34 eV at +4, 0.51 eV at +3, 0.30 eV at +2, 0.20 eV at +1 and 0.19 eV at 0.", "The following capture's numbers are only for information, and aren't settled, since one of its two states isn't counted as stable. At a charge of +4 the defect can capture an electron from the conduction-band bottom, which frees 1.78 eV. The atoms then move, by 2.0 amu^½ Å in mass-weighted distance, and give 0.63 eV to phonons, so the emission peaks at 1.16 eV. Of that relaxation, 0.11 eV is the correction for the cell's size, mostly for the ions' polarisation beyond it. The motion and its forces are only those within the cell. By the forces that set off that motion, the phonons' mean energy is 62 meV, and so the Huang–Rhys factor is 10. That makes the band 0.46 eV wide at half its height in the cold, and 0.51 eV at 300 K. The two states' parabolas cross 0.53 eV up, which is the classical barrier to capture without light. Any error in HSE06's gap passes into these energies. This capture is at the level (+4/+3), 1.76 eV above the valence-band top and 1.78 eV below the conduction-band bottom. That isn't among the levels above, since the state at a charge of +4 misses being stable by 0.02 eV where it comes nearest. In that state, it has 4 O at 1.70 to 1.91 Å, and one Mo atom has moved 1.4 Å away from it.", "Where Mo has a partly filled d or f shell, its levels are less sure, since its starting structures and spins are r²SCAN's, and a hybrid too can misplace such a shell. No run was made at a negative charge, since the search stops where PBEsol shows no level of the defect's own for more electrons, so such a state isn't ruled out. At a charge of +6 the correction for the cell's size is 2.7 eV. It takes the charge as a point, and hasn't been tested here at so high a charge, so what rests on that state is less sure than usual.", "The remaining notes are on the crystal's structure and ground state.", "The crystal lies 24 meV per atom above another structure of this formula, in space group P2_1/c."]}, "run_times": {"this_property": ["Our DFT code, r²SCAN single point, 2 runs (16 atoms): 12 s (50 k-points) and 14 s (196 k-points) on 4 vCPUs (Intel Xeon).", "Our DFT code, r²SCAN single point with band energies, 3 runs (16 atoms): from 7 s (50 k-points, bands at 8 k-points) to 12 s (120 k-points, bands at 4 k-points) on 4 vCPUs, summing to 29 s.", "Our DFT code, HSE06 single point with band energies (16 atoms, 50 k-points, bands at 5 k-points): 41 s on 16 vCPUs (AMD EPYC).", "Our DFT code, r²SCAN DFPT Γ-point phonons, permittivity and Born charges with their ground state (16 atoms, 50 k-points, further k-points of its own for the field's response): 2.6 min on 4 vCPUs (Intel Xeon Platinum 8488C).", "pydefect, finite-size charge corrections, 55 runs: 2 to 5 s each on 4 vCPUs, summing to 3.1 min.", "Its runs, timed or not, include those on the perfect crystal, and the semilocal search for the defect's structures."]}}